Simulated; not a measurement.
{"formula": "K4OF2", "space_group": "Pbam", "property": "effective masses", "method": {"name": "r²SCAN without spin–orbit coupling or phonons, as the bare bands' conductivity masses, averaged over each edge's carriers at 300 K", "program": "The DFT code and BoltzTraP2 26.3.1", "known_error": "We have no test on bands as narrow as its holes', whose masses depend strongly on the functional, and whose real carriers often hop as small polarons, while in our tests the electrons' masses of 12 semiconductors were 8% off HSE06's."}, "notes": ["A carrier's mass is the harmonic mean over directions.", "The distance to the next band is the least at one k-point, among the states within 0.1 eV of the edge.", "Values are capped at 50 mₑ. A heavier mass is only rough, and the interpolation's noise can make it far too light.", "Coordinates of k are in the reciprocal axes of the conventional cell.", "The remaining notes are on the crystal's structure and ground state.", "The gap in r²SCAN is typically 20 to 30% too narrow, by our tests."], "structure": {"cell": {"a": 6.599, "b": 11.005, "c": 3.982}, "sites": [["K", "4g", 0.1516, 0.2119, 0], ["K", "4h", 0.2416, 0.9606, 0.5], ["O", "2a", 0, 0, 0], ["F", "4h", 0.0728, 0.685, 0.5]], "relaxed_in": "r²SCAN", "starting_structure": "a calculated one from the Alexandria database"}, "values": {"electron_mass_mₑ": 0.53, "electron_masses_by_direction_mₑ": {"along a": 0.51, "along c": 0.54, "along b": 0.54}, "electron_density_of_states_mass_mₑ": 0.52, "effective_density_of_conduction_states_at_300_K_per_cm3": 9.4e+18, "conduction_bottom_at": "Γ", "distance_to_the_next_conduction_band_eV": 0.88, "hole_mass_mₑ": 9.6, "hole_masses_by_direction_mₑ": {"along c": 3.5, "along b": "over 50", "along a": "over 50"}, "hole_density_of_states_mass_mₑ": 19, "effective_density_of_valence_states_at_300_K_per_cm3": 2.1e+21, "valence_top_at": "zone-boundary point k = (0, 0, 0.5)", "distance_to_the_next_valence_band_eV": 0.0}, "ground_state": {"method": "r²SCAN", "program": "dft", "energy_above_hull_meV_per_atom": 32, "magnetic_order": "none"}, "notes_on_the_results": {"notes": ["Holes, whose edge lies at the zone-boundary point k = (0, 0, 0.5): 3.50 mₑ along c, 53 along b and 130 along a, with a harmonic mean of 9.60. Their density-of-states mass, with all bands and valleys, is 19.4 mₑ. At the edge's own wavevector, the next band lies 0.01 eV lower. Among the states within 0.1 eV of the edge, that vertical distance falls to zero."]}, "run_times": {"this_property": ["r²SCAN single point with band energies, 2 runs (14 atoms, 30 k-points): 13 s (bands at 4 k-points) and 24 s (bands at 42 k-points) on 4 vCPUs (Intel Xeon).", "r²SCAN single point with band energies, 4 runs (14 atoms, 30 k-points): from 6 s (bands at 185 k-points) to 9 s (bands at 320 k-points) on 16 vCPUs (AMD EPYC), summing to 30 s.", "BoltzTraP2, band interpolation and Boltzmann transport (14 atoms, 8 bands, 432 irreducible k-points): 13 s on 4 vCPUs (Intel Xeon).", "Together these used 11 vCPU-minutes."]}}